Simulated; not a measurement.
{"molecule": "Ag(NH3)", "what": "The cross section and rate for the ionisation of amminesilver by electrons, with its polarisability, in the gas", "formula": "H3AgN", "ligands": {"NH3": "ammine"}, "about": "Each species is calculated as one molecule in vacuum, in its lowest form found. Molecules are chosen to fill series, and some have never been made.", "series": ["The ions of M(NH3), in the gas", "The ions of AgL (L neutral), in the gas"], "method": {"structure": "The lowest form found of the neutral, a doublet, from starts that the learned potential OrbMol-v2 proposed. It was relaxed in ωB97X-D3(BJ), in PySCF.", "cross_section": "The binary-encounter-Bethe (BEB) model of Kim and Rudd (Phys. Rev. A 50, 3954), a formula with no fitted constant, on the binding and kinetic energies of Hartree–Fock orbitals from PySCF 2.15.1. Those are in def2-TZVP. The level with the largest share (98%) of the orbital that ωB97X-D3(BJ)'s ion lacks is moved to ωB97M-V's vertical ionisation energy, as is any that lies above that, and the others keep Hartree–Fock's energies, which are often too deep. The rates depend strongly on those levels, so they're rougher than the peak. It's the total over all the ions that a collision gives, but leaves out excitation followed by autoionisation. Orbitals of like energies are listed together. Atoms beyond Ne have that basis uncontracted, and SBKJC core potentials, after Huo and Kim (Chem. Phys. Lett. 319, 576). Ionisation from those cores is left out.", "on_G₀W₀'s_levels": "The same sum, on ωB97X-D3(BJ)'s orbitals in that basis, with their binding energies from PySCF's G₀W₀ (density-fitted, by analytic continuation), and with no level moved. Each estimates a band of the photoelectron spectrum, without spin–orbit coupling, though beyond about 20 eV a real band often breaks up into satellites. Levels that DFT puts deeper than 40 eV only keep DFT's energies, and are marked so. A level's make-up is Löwdin's, in the free atoms' orbitals. Each spin has levels of its own, which only roughly stand for the ion's multiplets.", "dipole_and_polarisability": "ωB97M-V without its VV10 term, in PySCF, with all electrons in x2c-TZVPPall and diffuse functions. The polarisability is the electronic part alone, from the dipole in small static fields."}, "checks_against_measurements": ["On 1 measured peak cross section of a transition metal's compound, BEB on Hartree–Fock's levels is off by 0.30 Å² (2.0%), but that is too few to judge. BEB on G₀W₀'s levels is off by 9.7%.", "The rates, and the cross sections away from the peak, aren't checked.", "On 23 measured first photoelectron bands of transition metals' compounds (mostly closed shells), G₀W₀ is off by a mean of 0.25 eV (2.6%) and at most 0.7 eV, which passes the limit of 5% that was set beforehand. Their deeper levels aren't checked.", "On 16 measured polarisabilities (of hydrides, halides, three metallocenes and OsO4), ωB97M-V is off by a mean of 0.31 Å³ (3.6%), which passes the limit of 6% that was set beforehand, as do its trends. It had no case like this one, so this counts as unchecked."], "vertical_ionisation_energy_eV": {"ωB97M-V": 5.8, "PBE0-D3(BJ)": 6.07, "r²SCAN-D4": 6.21, "B2GP-PLYP-D3(BJ)": 6.03, "CCSD(T)": 6.05}, "Hartree–Fock_orbitals_[binding_eV,kinetic_eV,electrons]": [[5.2, 9.9, 1, "moved to the ionisation energy"], [12.0, 73.9, 2], [13.1, 92.9, 8], [14.3, 60.3, 2], [18.4, 35.9, 4], [32.3, 49.0, 2], [73.5, 75.6, 6], [115.2, 50.6, 2], [424.1, 601.9, 2]], "BEB_cross_section_Å²": {"8 eV": 1.03, "10 eV": 1.75, "12 eV": 2.27, "15 eV": 3.19, "20 eV": 4.78, "30 eV": 6.94, "50 eV": 8.55, "70 eV": 8.84, "100 eV": 8.61, "200 eV": 7.05, "500 eV": 4.33, "1000 eV": 2.68}, "its_peak": {"eV": 70, "Å²": 8.84}, "BEB_rate_coefficient_for_Maxwellian_electrons_m³_per_s": {"kT = 2 eV": {"value": 2.1e-15, "with_the_methods'_highest_and_lowest_ionisation_energies": [1.5e-15, 2.1e-15]}, "kT = 3 eV": {"value": 7.6e-15, "with_the_methods'_highest_and_lowest_ionisation_energies": [6e-15, 7.6e-15]}, "kT = 5 eV": {"value": 2.6e-14, "with_the_methods'_highest_and_lowest_ionisation_energies": [2.2e-14, 2.6e-14]}, "kT = 10 eV": {"value": 8.4e-14, "with_the_methods'_highest_and_lowest_ionisation_energies": [7.7e-14, 8.4e-14]}}, "on_G₀W₀'s_levels": {"G₀W₀_levels_[binding_eV,kinetic_eV,electrons,make-up]": [[5.8, 14.0, 1, "89% Ag 5s"], [10.2, 81.2, 1, "72% Ag 4d, 21% N 2p"], [10.4, 82.0, 1, "74% Ag 4d"], [11.0, 91.7, 6, "100% Ag 4d"], [11.1, 91.3, 2, "100% Ag 4d"], [12.5, 50.8, 1, "67% N 2p, 26% Ag 4d"], [12.8, 50.1, 1, "67% N 2p, 24% Ag 4d"], [17.5, 36.7, 4, "65% N 2p, 32% H 1s"], [28.5, 49.9, 2, "60% N 2s, 36% H 1s"], [63.8, 76.2, 6, "100% Ag 4p", "DFT's"], [101.6, 51.5, 2, "100% Ag 4s", "DFT's"], [392.8, 601.4, 2, "100% N 1s", "DFT's"]], "BEB_cross_section_Å²": {"8 eV": 0.882, "10 eV": 1.52, "12 eV": 2.29, "15 eV": 3.71, "20 eV": 5.68, "30 eV": 8.2, "50 eV": 10.1, "70 eV": 10.4, "100 eV": 10.1, "200 eV": 8.25, "500 eV": 5.03, "1000 eV": 3.1}, "its_peak": {"eV": 72, "Å²": 10.4}, "BEB_rate_coefficient_for_Maxwellian_electrons_m³_per_s": {"kT = 2 eV": 2e-15, "kT = 3 eV": 7.6e-15, "kT = 5 eV": 2.8e-14, "kT = 10 eV": 9.7e-14}, "agreement": "Its first level, at 5.79 eV, is within 1% of ωB97M-V's vertical ionisation energy. Its peak is 18% above that on Hartree–Fock's levels, and its rate at kT = 3 eV is 1% above theirs."}, "in_ωB97M-V": {"dipole_moment_D": 4.33, "mean_polarisability_Å³": 13.8}, "atoms_in_ωB97X-D3(BJ)_Å": "Ag 0.000 0.000 0.000; N -0.694 1.461 -1.903; H -1.606 1.867 -1.728; H -0.745 0.927 -2.763; H -0.032 2.217 -2.038", "run_times": ["ωB97X-D3(BJ) relaxations of a neutral species, with its vibrations, and its single points in four functionals and with spin–orbit coupling, and its ions at that structure, its Hartree–Fock orbitals and its dipole in small fields, in PySCF (5 atoms): 187 s on 4 vCPUs (AMD EPYC).", "ωB97X-D3(BJ) single points of a neutral and its cation, with the neutral's Hartree–Fock orbitals and G0W0 levels, in PySCF (5 atoms): 19 s on 4 vCPUs (AMD EPYC)."]}